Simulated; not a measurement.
{"formula": "LaY3Co8P8", "space_group": "P4/mmm", "property": "relaxed structure and formation energy", "method": {"name": "r²SCAN", "program": "dft", "known_error": "On magnetic metals in our tests, it missed measured formation enthalpies by 0.08 eV per atom and volumes by 2% on average. Its competing phases and elements may have used any of our builds. Put on one zero, their energies agreed within 0.13 meV per atom in nine of ten, but about one magnetic run in fifty ended in another state."}, "notes": ["A learned potential took the relaxation's first steps, and DFT finished it. No distortion of lower symmetry was looked for, except any that an order of spins or orbitals brings, so the crystal may be unstable against one.", "The hull is built from a list of measured and predicted phases of these elements, in the same method. Most of those were relaxed by a learned potential and then loosely by DFT, which in a few left the potential's cell as it was.", "In our tests the cohesive energies of 22 transition metals missed by 0.4 eV per atom on average, and a compound carries its elements' errors in proportion.", "The states at the Fermi level are averaged over about 0.1 eV.", "A label such as Y1 counts that element's sites, in the structure's order.", "Our list of phases has no other structure of this formula, so none was compared.", "r²SCAN puts the magnetic metals Cr, Fe and Co too low in energy beside many of their compounds, so one that has been made can seem unstable, most of all where that element is among its competing phases. In our tests, the formation energies of CoSb, Co₂P, Zr₂Co, HfCo₂, FeGe, FeSi and Cr₃Si lay about 0.1 to 0.2 eV per atom above measured ones, but those of Pt's alloys with Cr or Fe (CrPt₃, FePt, FePt₃ and Fe₃Pt) lay about as far below.", "r²SCAN can give a metal moments that are too large, or that the real one lacks, and can choose the wrong order."], "caution": "Some of these results are doubtful; see the notes after them.", "structure": {"cell": {"a": 3.837, "c": 19.416}, "sites": [["La", "1a", 0, 0, 0], ["Y", "1b", 0, 0, 0.5], ["Y", "2h", 0.5, 0.5, 0.2594], ["Co", "4i", 0, 0.5, 0.1398], ["Co", "4i", 0, 0.5, 0.3798], ["P", "2g", 0, 0, 0.1963], ["P", "2g", 0, 0, 0.3215], ["P", "2h", 0.5, 0.5, 0.0824], ["P", "2h", 0.5, 0.5, 0.4376]], "relaxed_in": "r²SCAN", "before_relaxation": {"source": "a guess, made by putting other elements into another crystal's structure, and relaxing or resizing it with learned potentials", "space_group": "P4/mmm", "cell": {"a": 3.824, "c": 19.534}, "sites": [["La", "1a", 0, 0, 0], ["Y", "1b", 0, 0, 0.5], ["Y", "2h", 0.5, 0.5, 0.2601], ["Co", "4i", 0, 0.5, 0.1412], ["Co", "4i", 0, 0.5, 0.3799], ["P", "2g", 0, 0, 0.1985], ["P", "2g", 0, 0, 0.3214], ["P", "2h", 0.5, 0.5, 0.0837], ["P", "2h", 0.5, 0.5, 0.4384]]}}, "values": {"formation_energy_eV_per_atom": -1.028, "energy_above_hull_meV_per_atom": 0, "cohesive_energy_eV_per_atom": 5.09, "band_gap_eV": 0.0, "states_at_fermi_level_per_eV_per_atom": 0.36, "unenhanced_sommerfeld_coefficient_mJ_per_K2_per_mol_of_atoms": 0.86, "density_g_per_cm3": 6.54, "volume_Å3_per_atom": 14.29, "magnetic_order": "antiferromagnetic", "kind_of_order_is_decided_in_this_method": false, "net_moment_μB_per_formula_unit": 0.0, "dimensions_of_bonding": 3, "is_polar": false, "nearest_neighbours_Å": {"Co–P": 2.21, "Y–P": 2.97, "La–P": 3.15}, "neighbours": {"La": "8 P at 3.15 Å, 8 Co at 3.32 Å and 4 La at 3.84 Å [LaP₈ cube; 2 more P at 3.81 Å]", "Y1 and Y2": "8 P at 2.97 to 2.98 Å and 8 Co at 3.01 to 3.02 Å [2 more P at 3.44 to 3.47 Å]", "Co1": "4 P (2 at 2.21 and 2 at 2.22 Å), 4 Co at 2.71 Å, 2 Y at 3.01 Å and 2 La at 3.32 Å [CoP₄ tetrahedron, angles 104 to 120°]", "Co2": "4 P (2 at 2.22 and 2 at 2.23 Å), 4 Co at 2.71 Å and 4 Y at 3.02 Å [CoP₄ tetrahedron, angles 105 to 119°]", "P1, P2 and P4": "4 Co at 2.21 to 2.23 Å, 1 P at 2.42 to 2.43 Å and 4 Y at 2.97 to 2.98 Å", "P3": "4 Co at 2.22 Å and 4 La at 3.15 Å"}, "shortest_distances_of_other_pairs_Å": {"Y–Y": 3.84}, "lowest_mixture_of_other_formulas": [{"formula": "YCo2P2", "space_group": "I4/mmm", "share_of_atoms": 0.5, "formation_energy_eV_per_atom": -1.033, "structure_is_by_analogy": true}, {"formula": "LaYCo4P4", "space_group": "P4/mmm", "share_of_atoms": 0.5, "formation_energy_eV_per_atom": -1.022, "structure_is_by_analogy": true}], "energy_above_that_mixture_meV_per_atom": 0}, "notes_on_the_results": {"notes": ["Through its 8 P, La shares faces with 4 La, edges with 4 La and 8 Co, and corners with 16 Co. Through its 8 P, each Y shares faces with 4 Y, edges with 4 Y and 8 Co, and corners with 16 Co. Through its 4 P, Co1 shares edges with 2 La, 2 Y and 4 Co, and corners with 4 La, 4 Y and 4 Co (Co–P–Co 120°). Through its 4 P, Co2 shares edges with 4 Y and 4 Co, and corners with 8 Y and 4 Co (Co–P–Co 119°).", "The formation energy is relative to double hcp La, hcp Y (ferromagnetic in r²SCAN, unlike the real metal; the moments lower that metal by about 40 meV per Y atom), ferromagnetic fcc Co (lower in r²SCAN than its usual form) and black P (measured enthalpies usually start from red P or else from white P, which lies higher).", "The relaxed crystal is itself among the listed phases, one built by analogy with a form of LaPr₃Co₈P₈.", "The magnetic order is undecided, since the lowest states are too close to rank with confidence."]}, "run_times": {"relaxation_and_ground_state": ["The learned potential PET-OMat, first guess at the structure, which DFT may not use (20 atoms): 11 s on 4 vCPUs (AMD EPYC).", "r²SCAN single point, 2 runs (20 atoms): 18 s (162 k-points, light settings) and 22 s (36 k-points, spin-polarised) on 4 vCPUs (Intel Xeon).", "r²SCAN single point, 56 runs (spin-polarised): from 12 s (20 atoms, 200 k-points, light settings) to 1.8 min (80 atoms, 64 k-points, light settings) on 16 vCPUs, summing to 31 min.", "r²SCAN relaxation, 3 runs (20 atoms, spin-polarised): from 16 s (128 k-points, 5 steps) to 61 s (324 k-points, 4 steps) on 16 vCPUs (AMD EPYC), summing to 1.8 min.", "r²SCAN single point, 10 runs (spin-polarised, light settings): from 51 s (40 atoms, 100 k-points) to 13 min (20 atoms, 162 k-points) on 16 vCPUs (AMD EPYC), summing to 50 min.", "r²SCAN single point with band energies (40 atoms, 162 k-points, bands at 74 k-points, spin-polarised): 99 s on 16 vCPUs (AMD EPYC).", "Together these used 23 vCPU-hours."]}}